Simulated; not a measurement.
{"material": "amorphous Nb₃₇Al₃₅La₂₈ oxide", "nominal_atomic_percent": {"Al": 12.2, "La": 9.76, "Nb": 12.89, "O": 65.16}, "how_its_cells_were_made": "The learned potential PET-MAD-S 1.6 cooled 6 melts of about 100 atoms (starting temperature 3600 to 4300 K) at 79 to 94 K/ps, with its pressure corrected to DFT's, to 45% of their starting temperature, and then to 300 K in a few ps. VASP, in r²SCAN+rVV10 without spin, then relaxed each glass's atoms and volume at 0 K. Springs kept the hot anions from pairing. So fast a quench leaves more disorder than a real glass has, and the composition may really crystallise or unmix.", "cell": "Number 5 of 6. One cell's values scatter about the glass's.", "atoms_in_the_cell": {"Al": 13, "La": 10, "Nb": 13, "O": 67}, "structure": {"method": "A learned potential's quench, last relaxed in r²SCAN+rVV10 by our DFT code.", "cubic_cell_side_angstrom": 11.186, "positions_angstrom": {"Al": [[2.23, 6.67, 1.22], [10.54, 4.28, 10.0], [0.14, 3.59, 6.69], [10.63, 6.17, 7.86], [8.53, 8.74, 2.55], [10.35, 7.05, 0.72], [5.75, 7.5, 6.55], [2.14, 6.08, 9.37], [5.85, 2.38, 6.88], [6.13, 2.43, 3.79], [2.7, 3.81, 5.51], [5.23, 5.1, 8.88], [3.26, 3.33, 8.3]], "La": [[1.78, 8.82, 6.72], [8.91, 9.0, 7.83], [7.76, 6.47, 10.3], [4.35, 8.18, 9.58], [4.82, 4.68, 0.98], [4.31, 1.01, 11.01], [6.82, 10.4, 4.98], [1.15, 9.39, 2.77], [1.0, 0.85, 9.18], [8.21, 4.47, 6.83]], "Nb": [[10.67, 0.21, 5.98], [10.69, 6.89, 4.87], [6.88, 10.18, 10.66], [7.29, 2.68, 9.8], [1.8, 2.97, 0.95], [8.6, 5.03, 2.15], [4.16, 10.86, 7.71], [9.05, 1.01, 2.59], [4.86, 8.2, 3.24], [5.57, 5.33, 4.4], [9.97, 9.96, 11.18], [3.53, 0.53, 4.46], [10.76, 3.4, 3.84]], "O": [[10.79, 7.73, 6.79], [6.96, 0.98, 10.77], [5.26, 6.63, 7.97], [6.5, 3.09, 5.41], [0.65, 7.25, 1.56], [5.33, 3.81, 3.17], [5.29, 0.77, 6.49], [3.37, 4.74, 9.36], [9.86, 8.09, 10.55], [1.08, 3.84, 4.89], [4.57, 9.11, 7.12], [10.39, 5.36, 3.59], [0.89, 2.7, 2.5], [7.32, 4.71, 0.9], [8.93, 6.5, 8.2], [7.91, 9.49, 0.87], [2.67, 10.24, 8.74], [9.81, 3.25, 5.47], [5.22, 9.9, 0.3], [0.41, 5.82, 9.3], [9.96, 5.39, 0.17], [7.62, 5.04, 3.66], [9.52, 3.3, 2.3], [2.68, 7.0, 10.77], [0.26, 1.75, 6.83], [10.35, 1.32, 3.96], [1.99, 3.78, 7.16], [11.12, 10.41, 7.54], [8.86, 10.96, 6.15], [9.71, 0.6, 0.93], [0.49, 10.27, 10.71], [2.34, 4.91, 1.28], [5.51, 3.11, 10.41], [10.77, 5.41, 6.25], [3.66, 2.68, 1.25], [3.22, 7.87, 2.2], [10.34, 4.02, 8.18], [5.44, 6.15, 10.44], [3.33, 2.29, 5.01], [5.42, 10.85, 9.1], [9.0, 3.18, 10.24], [6.71, 8.66, 3.12], [9.41, 7.99, 4.14], [7.26, 2.2, 7.97], [7.45, 1.88, 2.81], [8.85, 10.52, 9.73], [5.34, 6.31, 2.74], [0.74, 3.31, 10.53], [4.33, 9.75, 4.14], [7.09, 8.65, 6.43], [4.86, 3.64, 7.62], [2.83, 10.98, 6.11], [4.86, 7.36, 4.95], [8.52, 10.53, 3.26], [0.4, 10.23, 4.89], [6.93, 8.64, 9.52], [2.49, 7.26, 8.14], [7.01, 4.59, 8.96], [2.42, 0.2, 3.08], [2.0, 1.23, 0.1], [3.27, 1.63, 8.72], [10.21, 9.22, 1.81], [8.8, 7.01, 1.74], [5.32, 0.88, 3.79], [6.63, 5.94, 5.88], [1.15, 7.59, 4.5], [3.9, 4.99, 5.15]]}}, "density": {"method": "The volume that VASP's r²SCAN+rVV10 gave after the learned potential's quench.", "known_error": "It was 4% from the measured density (root mean square) in 45 oxide glasses and dense films.", "g_per_cm3": 4.77}, "thermal_conductivity": {"method": "Calculated by the harmonic theory of Allen and Feldman, in r²SCAN+rVV10 without spin, by our plane-wave PAW DFT code. That relaxed the cell's atoms again at its volume, to 0.003 eV/Å, and found its force constants by perturbation theory, at 500 eV and Γ. They were interpolated to 4×4×4 wavevectors, with the long-ranged forces of the Born charges. A mode's diffusivity sums its couplings to the others by the heat flux, and we gave that sum's delta function a Gaussian's standard deviation of 1.1 meV, which is four spacings of the lower half of the modes. The modes have Bose–Einstein statistics, and the structure is frozen at every temperature. Anharmonicity, the long free paths of sound waves, any electrons' heat and a film's interfaces are left out.", "known_error": "It usually reads low, and it failed its check on films. For about 55 bulk oxide glasses at room temperature, it gave a median 0.8 of the measured value, and 0.65 to 1.1 for eight in ten. About a quarter of those were measured as diffusivities, which we multiplied by our own heat capacities. For 19 oxide and nitride films the median was 0.8 too, but that range was 0.5 to 1.6, and it predicted the changes between one laboratory's films no better than assuming none. In–Zn and In–Ga–Zn oxides read 0.45 to 0.75, and no oxide of Hf or Zr could be checked. Other temperatures are nearly unchecked, and the cold values can be much lower still, as Si₃N₄'s was at 100 K.", "at_300_k_w_per_m_k": 0.799, "along_x_y_and_z_at_300_k_w_per_m_k": [0.772, 0.877, 0.748], "by_temperature_w_per_m_k": {"100 K": 0.391, "150 K": 0.546, "200 K": 0.659, "250 K": 0.74, "300 K": 0.799, "400 K": 0.875, "500 K": 0.918, "600 K": 0.945}}, "dielectric_response": {"method": "Perturbation theory in r²SCAN+rVV10 by our DFT code, on a shifted 2×2×2 mesh, with the ions' part from the harmonic modes at Γ. One soft mode can dominate that part in a cell.", "known_error": "These weren't themselves checked against measurements. In 356 oxide cells both constants were a median 2% above those of a method in VASP, whose static constant erred by about 25% against measured oxides. That one was 1.6 to 1.8 times too high for five of nine films with much La or Zr, and only 0.4 to 0.6 of the four highest measured constants, those of Nb₂O₅, SrTa₂O₆, LaLuO₃ and a bismuth borate.", "electronic_dielectric_constant": 3.86, "static_dielectric_constant": 16.5, "mean_born_charges_e": {"Al": 3.1, "La": 4.17, "Nb": 5.31, "O": -2.25}}, "run_times": ["r²SCAN+rVV10 relaxation, perturbation theory with a field and Allen–Feldman sums in our DFT code (103 atoms): 534 s on 16 vCPUs (AMD EPYC)."]}